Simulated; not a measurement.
{"formula": "Mg3PdAu", "space_group": "Cmcm", "property": "plasma frequency and Fermi velocity", "method": {"name": "r²SCAN", "program": "The DFT code and BoltzTraP2 26.3.1", "known_error": "In our tests on 28 metals, its plasma frequencies missed the measured ones by 13% in the median and were mostly too high, most of all in the magnets Fe and FeSn, at 1.7 and 2.6 times the measured."}, "notes": ["BoltzTraP2 interpolated the bands from 528 irreducible k-points. The sums over the Fermi surface are at 300 K, without spin–orbit coupling. The plasma frequency is Drude's, unscreened. All electrons are taken to have one mean free path λ, which isn't calculated. Correlations that make electrons heavier are left out."], "structure": {"cell": {"a": 4.7, "b": 15.806, "c": 4.699}, "sites": [["Mg", "4c", 0, 0.0604, 0.25], ["Mg", "4c", 0, 0.2494, 0.25], ["Mg", "4c", 0, 0.4375, 0.25], ["Pd", "4c", 0, 0.8505, 0.25], ["Au", "4c", 0, 0.6523, 0.25]], "relaxed_in": "r²SCAN", "starting_structure": "a calculated one from the Alexandria database"}, "values": {"plasma_frequency_eV": 6.66, "rms_fermi_velocity_1e5_m_per_s": 10.2, "resistivity_times_mean_free_path_1e-16_ohm_m2": 11.8, "lowest_plasma_frequency_eV": 5.48, "highest_plasma_frequency_eV": 7.25, "resistivity_times_mean_free_path_along_best_axis_1e-16_ohm_m2": 10.0, "resistivity_times_mean_free_path_along_worst_axis_1e-16_ohm_m2": 16.6}, "ground_state": {"method": "r²SCAN", "program": "dft", "energy_above_hull_meV_per_atom": 37, "magnetic_order": "none"}, "notes_on_the_results": {"notes": ["The plasma frequency is 7.25 eV along c, 7.11 along a and 5.48 along b, with a root mean square of 6.66. On their own k-mesh, these sums have 0.28 states per eV and atom at the Fermi level.", "The resistivity times λ is 10.0 × 10⁻¹⁶ Ω m² along c, 10.5 along a and 16.6 along b, with a harmonic mean of 11.8."]}, "run_times": {"this_property": ["r²SCAN single point with band energies, 5 runs (10 atoms, 280 k-points): from 11 s (bands at 84 k-points) to 16 s (bands at 320 k-points) on 16 vCPUs (AMD EPYC), summing to 68 s.", "BoltzTraP2, band interpolation and Boltzmann transport, 3 runs (10 atoms, 6 bands): from 22 s (84 irreducible k-points) to 33 s (528 irreducible k-points) on 4 vCPUs (AMD EPYC), summing to 82 s.", "Together these used 24 vCPU-minutes."]}}